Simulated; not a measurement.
{"material": "amorphous Al₁O₀.₆N₀.₆ on Ge", "family": "amorphous insulators on silicon, germanium and other cubic channels", "design": {"channel": "Ge", "host": "Al", "guest": "Al", "share": 0.2, "nitrogen": 0.5}, "what": "one periodic stack of amorphous Al₁O₀.₆N₀.₆ and Ge(001), with two interfaces", "formula": "Al76Ge88N52O52", "method": "A stack is periodic, with two abrupt interfaces on Ge(001), and has no native oxide, interlayer, hydrogen or fixed charge. The insulator has just enough extra anions to take the electrons of the faces' cut bonds. The insulator was melted and quenched between the faces by the learned potential PET-MAD, with every mass set to 25 u, under restraints that keep the channel whole, its back bonds free of anions, the anions apart and the film unpolarised. Then r²SCAN relaxed it for up to about eight steps at one k-point, with the channel's inner planes held, and lined up the two sides by the potentials at their atoms. The insulator's edges are medians over 6 cells of the glass alone, which PET-MAD quenched and r²SCAN relaxed. They are from PBE0 with 1/ε∞ of exact exchange, in one snapshot of PET-MAD's zero-point and 300 K vibrations. The channel's edges are HSE06's at r²SCAN's lattice, with the valence edge raised as spin–orbit coupling raises r²SCAN's. The code is our DFT code, but for the channel's lattice and spin–orbit shift and the glass's ε∞, which are VASP's.", "check_against_measurements": {"summary": "This method failed its check, against internal photoemission from one group on 12 channels and photoemission from seven groups on silicon. Between channels, a change in the insulator's conduction edge over the channel's valence edge was 0.68 eV off (root mean square), where 0.5 was allowed and predicting no change gives 0.70. A change of insulator was 0.69 eV off for electrons, against 0.64, and 0.87 for holes, against 0.92. Without silica, both were about twice as far off as predicting no change. Against internal photoemission, the conduction edges of insulators other than silica lay 0.5 eV too low on silicon, on average, and 0.5 eV too high on germanium. Barriers for holes were 0.7 eV too high on average, and Al₂O₃'s and HfO₂'s on silicon 0.9 to 2.3 eV too high. Nine of the alloy channels weren't compared, SiGe among them. The channel's gap, which the barrier for electrons subtracts, is unchecked, as are the density, the permittivity and the bonds.", "properties": {}}, "caveats": ["The potential feels no long-range field, and it sets where the ions near the interface end up, and so the interface's dipole. Melting eight pairs again in r²SCAN moved their mean barriers by up to 0.7 eV, and the standard errors leave that out.", "A stack has a gap if r²SCAN gives it over 0.3 eV at its one k-point. The others are averaged in, and the mean is unsound if they are the majority.", "By our own rule, a cell is partly crystallised if its cations' strongest Bragg peak is over half a perfect crystal's. Glassy ones have 0.15 to 0.4 of it, and some lie between.", "The hybrid's gaps of these glasses can miss those of real films by about 2 eV either way. Silica's is 9.9 eV against a measured 8.9 (Afanas'ev and Stesmans, 2000)."], "against_photoemission": "This very pair wasn't compared. In the check's Al₂O₃ on Ge, the insulator's conduction edge over the channel's valence edge is 0.58 eV above one group's measured value, and the barrier for holes is 0.48 eV above what follows from that group's gap of the insulator. Nitrogen moves the valence edge, and this design may miss by another amount.", "this_stack": {"electron_barrier_ev": null, "hole_barrier_ev": null, "r2scan_gap_at_one_k_point_ev": 0.012}, "mean_of_all_stacks": {"electron_barrier_ev": null, "hole_barrier_ev": null, "percent_with_a_gap": 20.0}, "partly_crystallised": false, "strongest_bragg_peak_of_the_cations": 0.135, "mean_atom_of_the_channel_faces": {"bonds_to_insulator_anions": 1.688, "bonds_to_insulator_cations": 0.25, "bonds_along_the_face": 0.0, "share_with_under_four_bonds": 0.25}, "largest_force_left_ev_angstrom": 0.06, "quench_ps": 14.1, "structure_from_learned_potential": {"lattice_angstrom": [[11.361, 0.0, 0.0], [0.0, 11.361, 0.0], [0.0, 0.0, 32.915]], "sites_fractional": [["Ge", 0.9911, 0.0485, 0.4404], ["Ge", 0.2275, 0.2381, 0.4392], ["Ge", 0.9966, 0.5057, 0.4103], ["Ge", 0.23, 0.7978, 0.448], ["Ge", 0.4853, 0.9637, 0.4414], ["Ge", 0.7872, 0.3289, 0.4377], ["Ge", 0.531, 0.5209, 0.4366], ["Ge", 0.7274, 0.7313, 0.4283], ["Ge", 0.1404, 0.3703, 0.3856], ["Ge", 0.3847, 0.1299, 0.3986], ["Ge", 0.1065, 0.8965, 0.3954], ["Ge", 0.3651, 0.6356, 0.3995], ["Ge", 0.6316, 0.3908, 0.3885], ["Ge", 0.8616, 0.1544, 0.3926], ["Ge", 0.6125, 0.8712, 0.388], ["Ge", 0.8726, 0.6483, 0.3806], ["Ge", 0.0006, 0.2501, 0.3454], ["Ge", 0.2541, 0.0068, 0.3508], ["Ge", 0.0103, 0.7661, 0.3444], ["Ge", 0.2619, 0.5076, 0.3473], ["Ge", 0.5037, 0.2512, 0.3493], ["Ge", 0.7483, 0.0049, 0.3491], ["Ge", 0.4892, 0.7445, 0.3469], ["Ge", 0.7536, 0.5051, 0.3429], ["Ge", 0.125, 0.125, 0.302], ["Ge", 0.375, 0.375, 0.302], ["Ge", 0.125, 0.625, 0.302], ["Ge", 0.375, 0.875, 0.302], ["Ge", 0.625, 0.125, 0.302], ["Ge", 0.875, 0.375, 0.302], ["Ge", 0.625, 0.625, 0.302], ["Ge", 0.875, 0.875, 0.302], ["Ge", 0.0, 0.0, 0.2589], ["Ge", 0.25, 0.25, 0.2589], ["Ge", 0.0, 0.5, 0.2589], ["Ge", 0.25, 0.75, 0.2589], ["Ge", 0.5, 0.0, 0.2589], ["Ge", 0.75, 0.25, 0.2589], ["Ge", 0.5, 0.5, 0.2589], ["Ge", 0.75, 0.75, 0.2589], ["Ge", 0.125, 0.375, 0.2157], ["Ge", 0.375, 0.125, 0.2157], ["Ge", 0.125, 0.875, 0.2157], ["Ge", 0.375, 0.625, 0.2157], ["Ge", 0.625, 0.375, 0.2157], ["Ge", 0.875, 0.125, 0.2157], ["Ge", 0.625, 0.875, 0.2157], ["Ge", 0.875, 0.625, 0.2157], ["Ge", 0.0, 0.25, 0.1726], ["Ge", 0.25, 0.0, 0.1726], ["Ge", 0.0, 0.75, 0.1726], ["Ge", 0.25, 0.5, 0.1726], ["Ge", 0.5, 0.25, 0.1726], ["Ge", 0.75, 0.0, 0.1726], ["Ge", 0.5, 0.75, 0.1726], ["Ge", 0.75, 0.5, 0.1726], ["Ge", 0.125, 0.125, 0.1294], ["Ge", 0.375, 0.375, 0.1294], ["Ge", 0.125, 0.625, 0.1294], ["Ge", 0.375, 0.875, 0.1294], ["Ge", 0.625, 0.125, 0.1294], ["Ge", 0.875, 0.375, 0.1294], ["Ge", 0.625, 0.625, 0.1294], ["Ge", 0.875, 0.875, 0.1294], ["Ge", 0.0115, 0.9937, 0.0871], ["Ge", 0.261, 0.2397, 0.0869], ["Ge", 0.0005, 0.5007, 0.0863], ["Ge", 0.2532, 0.7461, 0.0864], ["Ge", 0.5037, 0.0005, 0.0845], ["Ge", 0.7489, 0.2529, 0.085], ["Ge", 0.5058, 0.4948, 0.0866], ["Ge", 0.7491, 0.7525, 0.0858], ["Ge", 0.1492, 0.3844, 0.0495], ["Ge", 0.395, 0.1354, 0.0375], ["Ge", 0.1373, 0.8712, 0.041], ["Ge", 0.3897, 0.6296, 0.0455], ["Ge", 0.6099, 0.3613, 0.0389], ["Ge", 0.8892, 0.1263, 0.0484], ["Ge", 0.6449, 0.8947, 0.0414], ["Ge", 0.8703, 0.6211, 0.0432], ["Ge", 0.0244, 0.2569, 0.0126], ["Ge", 0.3148, 0.9527, 0.0041], ["Ge", 0.9773, 0.7696, 0.0038], ["Ge", 0.2884, 0.4833, 0.0033], ["Ge", 0.4886, 0.2673, 0.98], ["Ge", 0.7956, 0.0098, 0.9959], ["Ge", 0.5216, 0.7538, 0.0047], ["Ge", 0.7113, 0.5235, 0.0007], ["O", 0.6195, 0.7423, 0.6827], ["O", 0.9974, 0.7934, 0.7491], ["N", 0.5672, 0.1681, 0.7394], ["Al", 0.6359, 0.8075, 0.7743], ["N", 0.3799, 0.2624, 0.616], ["Al", 0.6334, 0.6582, 0.9219], ["N", 0.1553, 0.9921, 0.7449], ["Al", 0.0767, 0.8131, 0.5519], ["O", 0.3952, 0.1557, 0.8667], ["N", 0.9264, 0.235, 0.8864], ["O", 0.7979, 0.0815, 0.6327], ["Al", 0.1254, 0.9865, 0.6206], ["N", 0.0432, 0.9629, 0.6699], ["Al", 0.3923, 0.315, 0.5069], ["O", 0.9231, 0.2934, 0.6316], ["N", 0.288, 0.9731, 0.6269], ["O", 0.3495, 0.1215, 0.6864], ["Al", 0.0356, 0.2504, 0.5948], ["O", 0.3514, 0.9198, 0.8851], ["O", 0.7011, 0.8397, 0.6159], ["Al", 0.4744, 0.7424, 0.7073], ["Al", 0.6202, 0.3239, 0.7363], ["Al", 0.7365, 0.5206, 0.8136], ["Al", 0.6593, 0.0333, 0.7187], ["Al", 0.4628, 0.8925, 0.9207], ["Al", 0.713, 0.6011, 0.5125], ["O", 0.9485, 0.0887, 0.4932], ["O", 0.3727, 0.9876, 0.7934], ["Al", 0.6014, 0.7139, 0.6289], ["Al", 0.2672, 0.1668, 0.6411], ["Al", 0.6612, 0.0005, 0.625], ["Al", 0.6618, 0.4849, 0.5914], ["O", 0.8688, 0.6673, 0.6933], ["Al", 0.4046, 0.9802, 0.6668], ["Al", 0.39, 0.4592, 0.7152], ["Al", 0.0522, 0.3383, 0.9098], ["Al", 0.8599, 0.2438, 0.9412], ["Al", 0.5328, 0.2184, 0.8555], ["Al", 0.6943, 0.0125, 0.817], ["N", 0.5918, 0.5977, 0.8304], ["Al", 0.8863, 0.1504, 0.7663], ["N", 0.7763, 0.113, 0.9556], ["Al", 0.7017, 0.3859, 0.9012], ["Al", 0.414, 0.599, 0.638], ["N", 0.4463, 0.7501, 0.6203], ["Al", 0.543, 0.5586, 0.7783], ["O", 0.4109, 0.9238, 0.5515], ["Al", 0.9734, 0.4906, 0.4968], ["Al", 0.4341, 0.8276, 0.5092], ["O", 0.2144, 0.5302, 0.9565], ["O", 0.029, 0.3823, 0.8246], ["O", 0.1541, 0.7867, 0.5017], ["O", 0.1762, 0.5736, 0.8065], ["O", 0.5697, 0.1062, 0.8205], ["O", 0.7776, 0.9389, 0.6951], ["O", 0.9369, 0.7511, 0.5689], ["N", 0.3914, 0.6084, 0.6937], ["N", 0.9515, 0.8905, 0.882], ["N", 0.2467, 0.2848, 0.4906], ["Al", 0.8945, 0.2346, 0.5111], ["N", 0.6578, 0.8469, 0.8278], ["Al", 0.4986, 0.0637, 0.774], ["O", 0.4124, 0.4822, 0.7719], ["Al", 0.1, 0.2475, 0.8032], ["N", 0.4131, 0.8565, 0.9766], ["O", 0.0506, 0.9577, 0.5697], ["N", 0.2291, 0.4629, 0.7289], ["O", 0.5684, 0.9985, 0.9226], ["O", 0.3708, 0.5349, 0.8895], ["Al", 0.622, 0.4016, 0.6612], ["O", 0.5297, 0.7043, 0.7585], ["O", 0.1303, 0.1408, 0.6121], ["Al", 0.8924, 0.3011, 0.6839], ["O", 0.15, 0.3481, 0.5766], ["Al", 0.2377, 0.6335, 0.7129], ["Al", 0.6856, 0.0849, 0.9105], ["Al", 0.8848, 0.5779, 0.8859], ["N", 0.6187, 0.4904, 0.5386], ["O", 0.7679, 0.0538, 0.7716], ["N", 0.0065, 0.7044, 0.9558], ["O", 0.6475, 0.2352, 0.8922], ["N", 0.8971, 0.4491, 0.4479], ["Al", 0.8878, 0.3252, 0.8387], ["Al", 0.111, 0.9989, 0.7992], ["Al", 0.8011, 0.2215, 0.6056], ["N", 0.3596, 0.8792, 0.4623], ["N", 0.5074, 0.2215, 0.5313], ["O", 0.0143, 0.5642, 0.6176], ["Al", 0.8295, 0.4294, 0.7455], ["O", 0.7735, 0.5936, 0.6012], ["O", 0.8469, 0.2969, 0.7847], ["Al", 0.7153, 0.8858, 0.5026], ["N", 0.7445, 0.3535, 0.6993], ["O", 0.2018, 0.1007, 0.8358], ["Al", 0.3401, 0.8465, 0.5946], ["Al", 0.5158, 0.0472, 0.5371], ["N", 0.6509, 0.618, 0.4596], ["O", 0.0071, 0.4962, 0.9099], ["N", 0.4064, 0.8847, 0.7093], ["O", 0.2445, 0.3195, 0.8118], ["N", 0.883, 0.5544, 0.7817], ["Al", 0.1538, 0.3807, 0.5221], ["N", 0.8788, 0.8821, 0.9806], ["O", 0.4982, 0.3616, 0.8473], ["N", 0.7943, 0.9524, 0.5447], ["Al", 0.8938, 0.687, 0.7497], ["Al", 0.2632, 0.454, 0.7842], ["Al", 0.7896, 0.8149, 0.5709], ["Al", 0.12, 0.3566, 0.7127], ["Al", 0.1079, 0.6129, 0.9286], ["N", 0.122, 0.6779, 0.6768], ["N", 0.5678, 0.5399, 0.6329], ["Al", 0.9254, 0.0708, 0.8641], ["N", 0.1221, 0.5394, 0.5148], ["O", 0.5875, 0.9433, 0.7568], ["N", 0.754, 0.284, 0.4896], ["Al", 0.071, 0.7873, 0.8649], ["O", 0.147, 0.8543, 0.8229], ["O", 0.1585, 0.2368, 0.6792], ["N", 0.1843, 0.7068, 0.8929], ["N", 0.7692, 0.024, 0.8663], ["Al", 0.0949, 0.1162, 0.7116], ["N", 0.7848, 0.7132, 0.9031], ["Al", 0.2288, 0.6587, 0.5269], ["Al", 0.9055, 0.8086, 0.9304], ["N", 0.9748, 0.4323, 0.7045], ["N", 0.1987, 0.7423, 0.5802], ["N", 0.5041, 0.7419, 0.9012], ["Al", 0.4633, 0.5327, 0.5231], ["N", 0.2409, 0.7561, 0.75], ["N", 0.6648, 0.4523, 0.7687], ["Al", 0.2367, 0.7261, 0.8031], ["N", 0.9899, 0.1106, 0.8109], ["Al", 0.5076, 0.5012, 0.8657], ["Al", 0.9265, 0.034, 0.546], ["Al", 0.0215, 0.5406, 0.8132], ["Al", 0.488, 0.1892, 0.689], ["N", 0.5673, 0.0472, 0.6679], ["N", 0.8, 0.4516, 0.8602], ["O", 0.7601, 0.7629, 0.7503], ["N", 0.5631, 0.9469, 0.4933], ["N", 0.38, 0.3862, 0.9724], ["Al", 0.2699, 0.2431, 0.8584], ["O", 0.5825, 0.0761, 0.5856], ["O", 0.6974, 0.745, 0.5335], ["O", 0.2801, 0.5263, 0.6202], ["Al", 0.9869, 0.5768, 0.6736], ["N", 0.9247, 0.1531, 0.7104], ["Al", 0.2973, 0.3862, 0.5944], ["O", 0.0048, 0.3414, 0.5102], ["Al", 0.5232, 0.23, 0.5898], ["O", 0.9808, 0.6517, 0.8501], ["O", 0.7752, 0.3783, 0.9478], ["N", 0.5005, 0.3553, 0.6965], ["O", 0.7977, 0.831, 0.462], ["N", 0.6628, 0.3177, 0.6096], ["Al", 0.3019, 0.4308, 0.9231], ["N", 0.6246, 0.6452, 0.9789], ["O", 0.1025, 0.2447, 0.7512], ["Al", 0.0935, 0.8434, 0.7117], ["Al", 0.5357, 0.7454, 0.8452], ["Al", 0.336, 0.0192, 0.8463], ["O", 0.36, 0.4279, 0.5465], ["N", 0.0057, 0.2821, 0.962], ["Al", 0.6157, 0.3413, 0.5092], ["Al", 0.8937, 0.0291, 0.6744], ["N", 0.3904, 0.6734, 0.5188], ["O", 0.3748, 0.7254, 0.8318], ["N", 0.2081, 0.3226, 0.8999], ["Al", 0.7856, 0.8534, 0.8662], ["N", 0.4898, 0.4198, 0.4783], ["N", 0.9087, 0.188, 0.5643], ["Al", 0.1592, 0.6382, 0.622], ["Al", 0.9113, 0.5991, 0.5782], ["O", 0.8638, 0.5558, 0.5274], ["Al", 0.3402, 0.6967, 0.885], ["Al", 0.7609, 0.7831, 0.6963], ["O", 0.1309, 0.116, 0.4423], ["Al", 0.2987, 0.9097, 0.7474], ["O", 0.6045, 0.5047, 0.9087]]}, "structure_after_r2scan": {"lattice_angstrom": [[11.361, 0.0, 0.0], [0.0, 11.361, 0.0], [0.0, 0.0, 32.915]], "sites_fractional": [["Ge", 0.9859, 0.035, 0.4356], ["Ge", 0.2235, 0.2236, 0.4348], ["Ge", 0.9896, 0.4911, 0.4099], ["Ge", 0.2232, 0.779, 0.4439], ["Ge", 0.4779, 0.9487, 0.4387], ["Ge", 0.7757, 0.3116, 0.4344], ["Ge", 0.5211, 0.5043, 0.4352], ["Ge", 0.7181, 0.7152, 0.4262], ["Ge", 0.1379, 0.3626, 0.3841], ["Ge", 0.3825, 0.1194, 0.3966], ["Ge", 0.1034, 0.8839, 0.3933], ["Ge", 0.3588, 0.6234, 0.3989], ["Ge", 0.6246, 0.3829, 0.386], ["Ge", 0.8549, 0.1432, 0.3903], ["Ge", 0.6077, 0.8602, 0.3863], ["Ge", 0.8708, 0.6408, 0.3811], ["Ge", 0.9944, 0.2451, 0.345], ["Ge", 0.2504, 0.9999, 0.35], ["Ge", 0.0043, 0.759, 0.3434], ["Ge", 0.256, 0.5028, 0.3461], ["Ge", 0.4989, 0.245, 0.3475], ["Ge", 0.7424, 0.9973, 0.3477], ["Ge", 0.4819, 0.7372, 0.346], ["Ge", 0.7506, 0.4997, 0.3429], ["Ge", 0.125, 0.125, 0.302], ["Ge", 0.375, 0.375, 0.302], ["Ge", 0.125, 0.625, 0.302], ["Ge", 0.375, 0.875, 0.302], ["Ge", 0.625, 0.125, 0.302], ["Ge", 0.875, 0.375, 0.302], ["Ge", 0.625, 0.625, 0.302], ["Ge", 0.875, 0.875, 0.302], ["Ge", 0.0, 0.0, 0.2589], ["Ge", 0.25, 0.25, 0.2589], ["Ge", 0.0, 0.5, 0.2589], ["Ge", 0.25, 0.75, 0.2589], ["Ge", 0.5, 0.0, 0.2589], ["Ge", 0.75, 0.25, 0.2589], ["Ge", 0.5, 0.5, 0.2589], ["Ge", 0.75, 0.75, 0.2589], ["Ge", 0.125, 0.375, 0.2157], ["Ge", 0.375, 0.125, 0.2157], ["Ge", 0.125, 0.875, 0.2157], ["Ge", 0.375, 0.625, 0.2157], ["Ge", 0.625, 0.375, 0.2157], ["Ge", 0.875, 0.125, 0.2157], ["Ge", 0.625, 0.875, 0.2157], ["Ge", 0.875, 0.625, 0.2157], ["Ge", 0.0, 0.25, 0.1726], ["Ge", 0.25, 0.0, 0.1726], ["Ge", 0.0, 0.75, 0.1726], ["Ge", 0.25, 0.5, 0.1726], ["Ge", 0.5, 0.25, 0.1726], ["Ge", 0.75, 0.0, 0.1726], ["Ge", 0.5, 0.75, 0.1726], ["Ge", 0.75, 0.5, 0.1726], ["Ge", 0.125, 0.125, 0.1294], ["Ge", 0.375, 0.375, 0.1294], ["Ge", 0.125, 0.625, 0.1294], ["Ge", 0.375, 0.875, 0.1294], ["Ge", 0.625, 0.125, 0.1294], ["Ge", 0.875, 0.375, 0.1294], ["Ge", 0.625, 0.625, 0.1294], ["Ge", 0.875, 0.875, 0.1294], ["Ge", 0.0103, 0.995, 0.0856], ["Ge", 0.2571, 0.2411, 0.086], ["Ge", 0.9986, 0.5002, 0.0868], ["Ge", 0.2503, 0.7494, 0.0858], ["Ge", 0.503, 0.999, 0.084], ["Ge", 0.7491, 0.2517, 0.0844], ["Ge", 0.5024, 0.4998, 0.0856], ["Ge", 0.7468, 0.7541, 0.0865], ["Ge", 0.1394, 0.3815, 0.0474], ["Ge", 0.3984, 0.1409, 0.0378], ["Ge", 0.1353, 0.8704, 0.038], ["Ge", 0.3829, 0.6329, 0.0435], ["Ge", 0.609, 0.3631, 0.0389], ["Ge", 0.8825, 0.1219, 0.0449], ["Ge", 0.6412, 0.8902, 0.0404], ["Ge", 0.8722, 0.6266, 0.0445], ["Ge", 0.0162, 0.2535, 0.0085], ["Ge", 0.3213, 0.9579, 0.0026], ["Ge", 0.9786, 0.7601, 0.0004], ["Ge", 0.2823, 0.4803, 0.0038], ["Ge", 0.4901, 0.2719, 0.9804], ["Ge", 0.7942, 0.993, 0.9934], ["Ge", 0.5133, 0.7584, 0.0018], ["Ge", 0.6989, 0.5425, 0.0081], ["O", 0.6055, 0.7108, 0.6776], ["O", 0.9861, 0.7615, 0.7428], ["N", 0.5455, 0.1367, 0.7385], ["Al", 0.6233, 0.7766, 0.7707], ["N", 0.3614, 0.2372, 0.6103], ["Al", 0.6258, 0.6392, 0.9206], ["N", 0.137, 0.9536, 0.7355], ["Al", 0.0646, 0.7856, 0.5475], ["O", 0.3581, 0.1254, 0.8599], ["N", 0.9293, 0.1991, 0.8805], ["O", 0.7794, 0.0551, 0.6292], ["Al", 0.1135, 0.9555, 0.6162], ["N", 0.0147, 0.9193, 0.6594], ["Al", 0.3799, 0.2902, 0.5042], ["O", 0.9094, 0.2634, 0.6284], ["N", 0.2718, 0.9231, 0.6227], ["O", 0.3289, 0.0904, 0.6808], ["Al", 0.0236, 0.2223, 0.5925], ["O", 0.3333, 0.8912, 0.8787], ["O", 0.686, 0.8172, 0.6121], ["Al", 0.4641, 0.7058, 0.705], ["Al", 0.6027, 0.2919, 0.7345], ["Al", 0.7256, 0.4883, 0.8114], ["Al", 0.6419, 0.0034, 0.7181], ["Al", 0.453, 0.8896, 0.9129], ["Al", 0.6996, 0.5803, 0.511], ["O", 0.9445, 0.0681, 0.4882], ["O", 0.3523, 0.9557, 0.7878], ["Al", 0.596, 0.6763, 0.6236], ["Al", 0.2488, 0.1556, 0.6398], ["Al", 0.6425, 0.973, 0.6241], ["Al", 0.6444, 0.4547, 0.5886], ["O", 0.8534, 0.6378, 0.6887], ["Al", 0.3845, 0.9489, 0.662], ["Al", 0.3767, 0.429, 0.7118], ["Al", 0.0527, 0.3164, 0.906], ["Al", 0.8646, 0.2077, 0.9355], ["Al", 0.5097, 0.1568, 0.8649], ["Al", 0.6785, 0.9808, 0.814], ["N", 0.5769, 0.5589, 0.8296], ["Al", 0.8674, 0.1185, 0.7626], ["N", 0.7709, 0.0817, 0.9493], ["Al", 0.7028, 0.3583, 0.8995], ["Al", 0.4031, 0.5658, 0.6338], ["N", 0.4414, 0.7064, 0.6095], ["Al", 0.5292, 0.5245, 0.7771], ["O", 0.3956, 0.8949, 0.5469], ["Al", 0.957, 0.4677, 0.4941], ["Al", 0.423, 0.8031, 0.5042], ["O", 0.2062, 0.5215, 0.9568], ["O", 0.0229, 0.3478, 0.8196], ["O", 0.1439, 0.7611, 0.4952], ["O", 0.1634, 0.5428, 0.8024], ["O", 0.5507, 0.0704, 0.8203], ["O", 0.7579, 0.9116, 0.6908], ["O", 0.9225, 0.7282, 0.5649], ["N", 0.3776, 0.5773, 0.689], ["N", 0.9421, 0.8613, 0.8769], ["N", 0.2349, 0.2591, 0.4871], ["Al", 0.8812, 0.2099, 0.5075], ["N", 0.6511, 0.8119, 0.8236], ["Al", 0.4812, 0.0328, 0.774], ["O", 0.3992, 0.4494, 0.7683], ["Al", 0.1034, 0.1977, 0.803], ["N", 0.4195, 0.8689, 0.9708], ["O", 0.0457, 0.9323, 0.5631], ["N", 0.2151, 0.4359, 0.7248], ["O", 0.5348, 0.022, 0.9035], ["O", 0.3701, 0.5269, 0.8915], ["Al", 0.6068, 0.3655, 0.6585], ["O", 0.5217, 0.6681, 0.7551], ["O", 0.1214, 0.1123, 0.6092], ["Al", 0.8778, 0.2703, 0.6812], ["O", 0.1337, 0.3219, 0.5716], ["Al", 0.2241, 0.6042, 0.709], ["Al", 0.6844, 0.0652, 0.9042], ["Al", 0.8764, 0.5496, 0.8834], ["N", 0.6048, 0.4668, 0.5352], ["O", 0.7441, 0.0253, 0.7663], ["N", 0.9981, 0.6848, 0.9531], ["O", 0.6462, 0.2138, 0.8854], ["N", 0.8809, 0.4347, 0.4437], ["Al", 0.8828, 0.2923, 0.8348], ["Al", 0.0843, 0.9546, 0.7904], ["Al", 0.7883, 0.1919, 0.602], ["N", 0.352, 0.8622, 0.4572], ["N", 0.4951, 0.1954, 0.5277], ["O", 0.9941, 0.538, 0.6142], ["Al", 0.8128, 0.3969, 0.7432], ["O", 0.745, 0.5818, 0.5972], ["O", 0.8344, 0.2661, 0.7808], ["Al", 0.7055, 0.8669, 0.4997], ["N", 0.7281, 0.3182, 0.6965], ["O", 0.1727, 0.0586, 0.8216], ["Al", 0.3299, 0.8061, 0.5892], ["Al", 0.5, 0.0197, 0.535], ["N", 0.6436, 0.5989, 0.4569], ["O", 0.0002, 0.4729, 0.9075], ["N", 0.3913, 0.8487, 0.704], ["O", 0.2407, 0.2914, 0.8079], ["N", 0.8698, 0.5239, 0.7778], ["Al", 0.1377, 0.3546, 0.5171], ["N", 0.8753, 0.8656, 0.9767], ["O", 0.4545, 0.3197, 0.8596], ["N", 0.787, 0.9327, 0.5403], ["Al", 0.8796, 0.657, 0.746], ["Al", 0.2479, 0.4249, 0.7799], ["Al", 0.7768, 0.7982, 0.5682], ["Al", 0.1032, 0.33, 0.7121], ["Al", 0.0989, 0.5924, 0.9261], ["N", 0.1083, 0.6505, 0.6724], ["N", 0.5541, 0.5021, 0.6307], ["Al", 0.918, 0.0349, 0.8586], ["N", 0.1095, 0.5127, 0.5064], ["O", 0.5654, 0.9099, 0.7539], ["N", 0.7412, 0.2604, 0.4855], ["Al", 0.0586, 0.7555, 0.8601], ["O", 0.1307, 0.8161, 0.8161], ["O", 0.1409, 0.2154, 0.6762], ["N", 0.1742, 0.681, 0.8881], ["N", 0.7593, 0.991, 0.8617], ["Al", 0.0825, 0.0948, 0.7112], ["N", 0.7772, 0.6866, 0.8998], ["Al", 0.2156, 0.6306, 0.5208], ["Al", 0.8969, 0.7863, 0.9273], ["N", 0.9588, 0.4028, 0.7014], ["N", 0.1843, 0.706, 0.5735], ["N", 0.5018, 0.7338, 0.8985], ["Al", 0.4494, 0.5092, 0.52], ["N", 0.2402, 0.7201, 0.7475], ["N", 0.6508, 0.4203, 0.7663], ["Al", 0.2307, 0.692, 0.8012], ["N", 0.9662, 0.0669, 0.8037], ["Al", 0.4973, 0.4686, 0.8685], ["Al", 0.9212, 0.0096, 0.5416], ["Al", 0.0091, 0.5067, 0.8104], ["Al", 0.4688, 0.1542, 0.6891], ["N", 0.5463, 0.0167, 0.6666], ["N", 0.796, 0.4216, 0.8566], ["O", 0.7479, 0.7369, 0.7456], ["N", 0.5529, 0.9253, 0.4902], ["N", 0.3749, 0.3834, 0.9731], ["Al", 0.3015, 0.2699, 0.8568], ["O", 0.5631, 0.0479, 0.5837], ["O", 0.6882, 0.7265, 0.5293], ["O", 0.2636, 0.4983, 0.6163], ["Al", 0.9731, 0.5478, 0.6712], ["N", 0.9139, 0.1212, 0.7065], ["Al", 0.281, 0.362, 0.5898], ["O", 0.9897, 0.317, 0.5037], ["Al", 0.5079, 0.2031, 0.5869], ["O", 0.9684, 0.6216, 0.8459], ["O", 0.7855, 0.3387, 0.9421], ["N", 0.4836, 0.3203, 0.6932], ["O", 0.7881, 0.8183, 0.4583], ["N", 0.6505, 0.2884, 0.6045], ["Al", 0.2956, 0.4255, 0.9246], ["N", 0.6149, 0.646, 0.9774], ["O", 0.0974, 0.2127, 0.7497], ["Al", 0.0686, 0.8167, 0.7019], ["Al", 0.5284, 0.7133, 0.8428], ["Al", 0.3017, 0.9925, 0.84], ["O", 0.3455, 0.4053, 0.5423], ["N", 0.0113, 0.2466, 0.9566], ["Al", 0.603, 0.3163, 0.5065], ["Al", 0.8773, 0.9983, 0.67], ["N", 0.3763, 0.6476, 0.5096], ["O", 0.3688, 0.6976, 0.8291], ["N", 0.209, 0.3217, 0.8966], ["Al", 0.7787, 0.8212, 0.862], ["N", 0.4779, 0.3956, 0.4746], ["N", 0.8991, 0.1628, 0.5603], ["Al", 0.1437, 0.6093, 0.6178], ["Al", 0.8889, 0.5803, 0.5773], ["O", 0.8491, 0.5296, 0.5263], ["Al", 0.3314, 0.6883, 0.8833], ["Al", 0.7463, 0.7548, 0.692], ["O", 0.1226, 0.1059, 0.4298], ["Al", 0.2825, 0.8768, 0.7434], ["O", 0.604, 0.4793, 0.9082]]}, "definitions": "The barrier for holes is the channel's valence edge less the insulator's, and that for electrons is the insulator's conduction edge less the channel's. By our own rule, the glass's valence edge passes over one filled level for every 20 anions, which in oxides usually puts it 0.2 to 0.7 eV under the highest, and with nitrogen can put it further. Its conduction edge passes over up to as many empty levels that are spread over fewer than ten atoms.", "notes_on_the_results": {"why_null": "Most of this design's stacks have no gap, so charge can cross their interfaces and pin the line-up. The mean barriers are left null, as are those of each stack with no gap."}, "run_times": ["r²SCAN and HSE06 on the channel's crystal in our DFT code (8 atoms): 44 s on 16 vCPUs (Intel Xeon).", "melt, quench and vibrations of the glass with PET-MAD, 6 runs (132 atoms): 2,852 to 2,933 s each on 4 vCPUs (AMD EPYC).", "r²SCAN relaxation of the glass in our DFT code, 6 runs (132 atoms): 133 to 817 s each on 16 vCPUs (AMD EPYC, Intel Xeon).", "levels of the glass in our DFT code, once with HSE06 and twice with dielectric-dependent PBE0, 6 runs (132 atoms): 118 to 254 s each on 16 vCPUs (AMD EPYC, Intel Xeon).", "melt and quench of the insulator on the channel with PET-MAD, 10 runs (268 atoms): 638 to 1,777 s each on 16 vCPUs (AMD EPYC, Intel Xeon).", "r²SCAN relaxation of the stack in our DFT code, 10 runs (268 atoms): 282 to 607 s each on 16 vCPUs (AMD EPYC, Intel Xeon)."]}